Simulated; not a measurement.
{"formula": "Nd2AlO3N", "space_group": "I4mm", "property": "orbital make-up of the electronic states", "method": {"name": "r²SCAN, with Löwdin's projections of the states", "program": "our DFT code", "known_error": "In our tests on 61 crystals, our DFT code and VASP agreed within 0.05 eV on a centre and 1 point on a share nine times in ten, but another choice of orbitals often changes a share by 10 to 60% of itself, and typically moves a centre by 0.1 eV, or by 0.3 for an early metal's d and 0.7 for a metal's p."}, "notes": ["Our DFT code projects the states on free atoms' orbitals, made orthogonal by Löwdin's method, and our own script averages over energy, so counts and shares are approximate.", "A shell's centre is the mean energy of the middle 80% of its filled states, over all its element's atoms, and its marks are the means around their 10% and 90% points. Its count includes its share of the bonds, so a formally empty shell has one too.", "What a shell has below the lowest energy that is counted, as in the 2s bands of N, O and F, is left out, so its count can be short.", "Energies are from the valence-band top, and states are counted down to −12 eV. A shell may have gaps between its marks, so its centre is a mean and needn't be a level. Weight in a distant band can pull a mark far out, and the centre too.", "The shares of the highest filled and the lowest empty state are means over any states that are degenerate with them. Those within 0.3 eV can differ, since a flatter band nearby can outweigh that state.", "The rest of the states lies in shells that aren't named, such as most elements' outer s, or in no orbital, as between the atoms. Most metals' empty p shells aren't projected on, so their neighbours' counts and shares take in part of that weight.", "The d shell of Nd is wide enough to take in part of the neighbours' states, so its weight in the filled states can be too high.", "The remaining notes are on the crystal's structure and ground state.", "Nd is calculated as trivalent, with its 4f electrons held in the core, so their moment and levels are left out. Its PAW file is pslibrary's, regenerated with an added f projector that was set by agreement with VASP.", "The gap in r²SCAN is typically 20 to 30% too narrow, by our tests."], "structure": {"cell": {"a": 3.711, "c": 12.541}, "sites": [["Nd", "2a", 0, 0, 0], ["Nd", "2a", 0, 0, 0.2881], ["Al", "2a", 0, 0, 0.6504], ["O", "2a", 0, 0, 0.4788], ["O", "4b", 0, 0.5, 0.1382], ["N", "2a", 0, 0, 0.811]], "relaxed_in": "r²SCAN", "starting_structure": "a measured one from the Crystallography Open Database"}, "values": {"filled_shells": {"Nd 5d": {"electrons_per_atom": 1.3, "centre_eV": -2.98, "lower_mark_eV": -5.3, "upper_mark_eV": -0.9}, "Al 3p": {"electrons_per_atom": 0.7, "centre_eV": -5.0, "lower_mark_eV": -7.0, "upper_mark_eV": -1.9}, "O 2p": {"electrons_per_atom": 5.0, "centre_eV": -3.71, "lower_mark_eV": -6.1, "upper_mark_eV": -1.9}, "N 2p": {"electrons_per_atom": 4.2, "centre_eV": -1.18, "lower_mark_eV": -2.8, "upper_mark_eV": -0.4}}, "shares_within_0.3_eV_of_the_valence_band_top_percent": {"N 2p": 79, "Nd 5d": 10, "O 2p": 7, "the rest": 4}, "shares_within_0.3_eV_of_the_conduction_band_bottom_percent": {"Nd 5d": 92, "N 2p": 3, "O 2p": 1, "the rest": 5}, "shares_of_the_highest_filled_state_percent": {"N 2p": 86, "Nd 5d": 6, "O 2p": 5, "the rest": 4}, "shares_of_the_lowest_empty_state_percent": {"Nd 5d": 95, "the rest": 5}}, "ground_state": {"method": "r²SCAN", "program": "our DFT code", "energy_above_hull_meV_per_atom": 22, "magnetic_order_without_4f_moments": "none"}, "run_times": {"this_property": ["Our DFT code, r²SCAN single point with density of states (7 atoms, 7×7×7 k-mesh, 16×16×16 k-mesh for the density of states): 13 s on 16 vCPUs (AMD EPYC)."]}}